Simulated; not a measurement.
{"formula": "BaCd(SeO4)2", "space_group": "R-3", "property": "relaxed structure and formation energy", "method": {"name": "r²SCAN", "program": "dft", "known_error": "On oxides and halides in our tests, it missed measured formation enthalpies by 0.07 eV per atom and volumes by 1% on average. Its competing phases and elements may have used any of our builds. Put on one zero, their energies agreed within 0.13 meV per atom in nine of ten, but about one magnetic run in fifty ended in another state."}, "notes": ["A learned potential took the relaxation's first steps, and DFT finished it. No distortion of lower symmetry was looked for, except any that an order of spins or orbitals brings, so the crystal may be unstable against one.", "The hull is built from a list of measured and predicted phases of these elements, in the same method. Most of those were relaxed by a learned potential and then loosely by DFT, which in a few left the potential's cell as it was.", "A label such as O1 counts that element's sites, in the structure's order.", "The formation energy is relative to bcc Ba, hcp Cd, trigonal Se and O₂ molecules.", "Our list of phases has no other structure of this formula, so none was compared.", "The gap in r²SCAN is typically 20 to 30% too narrow, by our tests."], "values": {"formation_energy_eV_per_atom": -1.412, "energy_above_hull_meV_per_atom": 21, "cohesive_energy_eV_per_atom": 3.99, "band_gap_eV": 3.9, "gap_is_direct": false, "least_direct_gap_eV": 4.03, "density_g_per_cm3": 5.05, "volume_Å3_per_atom": 14.67, "magnetic_order": "none", "dimensions_of_bonding": 3, "is_polar": false, "nearest_neighbours_Å": {"Se–O": 1.65, "Cd–O": 2.3, "Ba–O": 3.0}, "neighbours": {"Ba": "12 O at 3.00 Å [BaO₁₂ cuboctahedron]", "Cd": "6 O at 2.30 Å [CdO₆ octahedron]", "Se": "4 O at 1.65 Å [SeO₄ tetrahedron]", "O1": "1 Se at 1.65 Å and 3 Ba at 3.00 Å", "O2": "1 Se at 1.65 Å, 1 Cd at 2.30 Å (Se–O–Cd 124°) and 1 Ba at 3.00 Å"}, "lowest_mixture_of_other_formulas": [{"formula": "BaSeO4", "space_group": "Pnma", "share_of_atoms": 0.5, "formation_energy_eV_per_atom": -1.875, "structure_is_from": "the Materials Project"}, {"formula": "CdSeO4", "space_group": "Cmcm", "share_of_atoms": 0.5, "formation_energy_eV_per_atom": -0.992, "structure_is_from": "the Materials Project"}], "energy_above_that_mixture_meV_per_atom": 21}, "structure": {"cell": {"a": 5.166, "c": 22.858}, "sites": [["Ba", "3a", 0, 0, 0], ["Cd", "3b", 0, 0, 0.5], ["Se", "6c", 0, 0, 0.2477], ["O", "6c", 0, 0, 0.3198], ["O", "18f", 0.0139, 0.3121, 0.7734]], "relaxed_in": "r²SCAN", "before_relaxation": {"source": "a calculated one from the Alexandria database", "space_group": "R-3", "cell": {"a": 5.245, "c": 23.534}, "sites": [["Ba", "3a", 0, 0, 0], ["Cd", "3b", 0, 0, 0.5], ["Se", "6c", 0, 0, 0.2472], ["O", "6c", 0, 0, 0.3185], ["O", "18f", 0.0121, 0.3124, 0.7734]]}}, "notes_on_the_results": {"notes": ["Through its 12 O, Ba shares edges with 6 Ba and 6 Se, and corners with 6 Cd. Through its 6 O, Cd shares corners with 6 Ba and 6 Se. Through its 4 O, Se shares edges with 3 Ba, and corners with 3 Cd.", "No moments survive from a start with parallel spins.", "The band gap is indirect, from a point near k = (0.16, 0.4, 0.78) to Γ. The least direct gap lies at Γ. Here k is in the reciprocal axes of the conventional cell."]}, "run_times": {"relaxation_and_ground_state": ["The learned potential PET-MAD, first guess at the structure, which DFT may not use (12 atoms): 13 s on 4 vCPUs (Intel Xeon).", "r²SCAN single point, 2 runs (12 atoms): 17 s (49 k-points, spin-polarised) and 17 s (196 k-points) on 4 vCPUs (Intel Xeon).", "r²SCAN relaxation (12 atoms, 49 k-points, 5 steps): 17 s on 4 vCPUs (Intel Xeon).", "r²SCAN single point with band energies, 3 runs (12 atoms, 49 k-points): from 13 s (bands at 15 k-points) to 24 s (bands at 69 k-points) on 4 vCPUs (Intel Xeon), summing to 53 s.", "Together these used 7.8 vCPU-minutes."]}}